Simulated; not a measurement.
{"formula": "GaAl3Sb4", "space_group": "P-43m", "property": "self-trapping of a carrier as a small polaron", "of": {"carrier": "hole"}, "method": {"name": "r²SCAN+rVV10 supercell at one k-point, searched from several distortions in PBEsol, with the carrier's self-interaction avoided by taking its energy from an orbital of the distorted, neutral cell and its forces from a run with a twentieth of it", "program": "VASP 6.6.1, with our DFT code for the permittivities", "known_error": "In 34 cases in oxides and halides, of which only three were free holes, it agreed with measurement on whether a carrier traps itself."}, "notes": ["A starting distortion around a single atom was calculated for Sb, and for no other element.", "The values leave out spin–orbit coupling.", "The remaining notes are on the crystal's structure and ground state.", "Without spin–orbit coupling, a narrow gap in r²SCAN+rVV10 of a compound of Sb, Te, Hg or Tl can be too wide as well as too narrow.", "With spin–orbit coupling a gap in r²SCAN+rVV10 is usually too narrow, so it needn't be nearer the real one than the gap without."], "values": {"trapping_energy_eV": 0.0}, "structure": {"cell": {"a": 6.146}, "sites": [["Ga", "1a", 0, 0, 0], ["Al", "3c", 0, 0.5, 0.5], ["Sb", "4e", 0.2494, 0.2494, 0.2494]], "relaxed_in": "r²SCAN+rVV10", "starting_structure": "an ordered model of a disordered alloy, made by putting other elements into a structure from the Materials Project or the Crystallography Open Database and relaxing it with the learned potential PET-OMat"}, "ground_state": {"method": "r²SCAN+rVV10", "program": "our DFT code", "energy_above_hull_meV_per_atom": 2, "magnetic_order": "none"}, "notes_on_the_results": {"notes": ["The supercell has 48 atoms, and its images lie 10.6 Å apart. In that cell, at one mean-value k-point, away from Γ, VASP relaxed one starting distortion with PBEsol, in which it never bound the hole, and then that one with r²SCAN+rVV10. In r²SCAN+rVV10, at that k-point, the undistorted cell's highest filled orbital is 79% on Sb, 11% on Al and 10% on Ga, counting only what lies within spheres about the atoms.", "No self-trapped hole was found. From the likeliest starting structure it spread too far to count as localised in both functionals, even when the forces that it exerts on the atoms were artificially increased. So the trapping energy is given as 0. A large polaron, wider than the cell, isn't ruled out."]}, "run_times": {"this_property": ["Our DFT code, r²SCAN single point, 2 runs (8 atoms): 5 s (54 k-points) and 8 s (256 k-points) on 4 vCPUs (AMD EPYC).", "Our DFT code, r²SCAN single point with band energies, 2 runs (8 atoms, 5×5×5 k-mesh): 6 s (bands at 4 k-points) and 11 s (bands at 36 k-points) on 4 vCPUs (AMD EPYC).", "Our DFT code, r²SCAN DFPT Γ-point phonons, permittivity and Born charges with their ground state (8 atoms, 5×5×5 k-mesh, 7×7×7 k-mesh for the density and further k-points of its own for the field's response): 27 s on 16 vCPUs (AMD EPYC)."]}}